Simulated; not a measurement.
{"formula": "Ca4(CN2)N2", "space_group": "Pnma", "property": "point defect", "of": {"defect": "Er on Ca's site", "site": ["Ca", "4c", 0.1403, 0.25, 0.7605]}, "method": {"name": "HSE06 supercell at one k-point, with the atoms held where r²SCAN left them after a search in PBEsol, and corrected for its size, with the 4f electrons of Er held in the core, as many as Er³⁺ has", "program": "VASP 6.6.1, with our DFT code for the band gap and the permittivities, and pydefect 0.10.1 for the correction", "known_error": "This sort of defect wasn't checked systematically, but donors' levels deeper than 0.1 eV were 0.3 eV from measured ones on average, and anion vacancies' 0.5 eV; any level at which the 4f shell of Er gains or loses an electron is missing, and so is any charge that needs one."}, "notes": ["The 4f electrons of Er are held in the core, so any band edge, level or trapping that they would bring is left out.", "This Er has its usual valence at a charge of +1, so at −1 the last electrons may be trapped on the host's atoms beside it. Only the nearest neighbours are listed, so longer bonds may be left out.", "The remaining notes are on the crystal's structure and ground state.", "The gap in r²SCAN is typically 20 to 30% too narrow, by our tests."], "caution": "Some of these results are doubtful; see the notes after them.", "structure": {"cell": {"a": 11.414, "b": 3.555, "c": 13.841}, "sites": [["Ca", "4c", 0.1133, 0.25, 0.1718], ["Ca", "4c", 0.1403, 0.25, 0.7605], ["Ca", "4c", 0.3764, 0.25, 0.8845], ["Ca", "4c", 0.3797, 0.25, 0.46], ["C", "4c", 0.3603, 0.25, 0.0873], ["N", "4c", 0.2332, 0.25, 0.3154], ["N", "4c", 0.2672, 0.25, 0.0423], ["N", "4c", 0.4543, 0.25, 0.1318], ["N", "4c", 0.5003, 0.25, 0.6167]], "relaxed_in": "r²SCAN", "starting_structure": "a calculated one from the Materials Project"}, "values": {"host_band_gap_eV": 2.79, "stable_charges": null, "transition_levels": [{"charges": "+1/-1", "above_valence_band_eV": null, "below_conduction_band_eV": null}]}, "ground_state": {"method": "r²SCAN", "program": "our DFT code", "energy_above_hull_meV_per_atom": 0, "magnetic_order": "none"}, "notes_on_the_results": {"notes": ["Charges from +1 to −1 were calculated, in a supercell of 108 atoms whose images lie 10.7 Å apart. There, at one mean-value k-point, away from Γ, VASP relaxed 13 defect structures with PBEsol, and then, with r²SCAN, the best at each charge that the defect held. A relaxation stops, often at its first step in the second functional, once it is predicted to gain under 4 meV more in the first or 8 meV in the second, and that gain is counted. One that runs out of steps may have up to 50 meV left. The size correction (after Kumagai and Oba) uses a static permittivity of 14.1 to 16.0 by axis. Of three sites it is on the one that is lowest at a charge of +1, by 0.02 and 0.56 eV in PBEsol. Its other charges were started only there, and on another site its levels may differ. Of the four sites that Ca has, only three were calculated.", "VASP then ran HSE06 on two of the defect's structures and on the perfect cell, with the atoms held. Those are the states that were stable in r²SCAN or might become so, and the hybrid hasn't tested any other charge. The valence-band top is the perfect cell's highest level, moved by r²SCAN's step from its k-point to the true top, and the gap of 2.8 eV is HSE06's by our DFT code.", "The study in r²SCAN has these doubts. At a charge of −1, but for the move of the conduction-band bottom to HSE06's, electrons are bound hardly more deeply than in the perfect crystal, if at all, and may lie on the host. So that charge isn't counted. Whether a charge more negative than 0 is stable isn't known, since that turns on an energy that this method can't give. The hybrid ran only on its structures, so a level beside a charge of −1 isn't settled here either.", "As the Fermi level rises through the gap, the defect's charge seems to go from +1 to −1. (+1/−1) isn't settled: at a charge of 0, the search for a trapped electron found only one that has at most a quarter of its orbital on any one atom, and whose depth this method can't give. Such a carrier can still be a small polaron that one atom shares with its neighbours. By r²SCAN or r²SCAN+rVV10, with the self-interaction taken out, most that we examined had over two thirds of their orbital on seven atoms. Whatever that state's energy, the charges +1 and −1 cross 2.45 eV above the valence-band top and 0.34 eV below the conduction-band bottom, so the donor level is at least that deep. The charge of −1 may not be stable at all, since the state at a charge of 0 may lie lower.", "Counting from the valence-band top, the study from r²SCAN's energies, in the same gap, has (+1/−1) unsettled at 2.37 eV. Not all of that study's levels are settled.", "At a charge of +1, it has 5 N at 2.16 to 2.68 Å, where Ca had 5 N at 2.33 to 2.74 Å. At a charge of −1, it has 5 N at 2.26 to 2.81 Å and 1 C at 2.49 Å, where Ca had 5 N at 2.33 to 2.74 Å.", "HSE06 often makes so wide a gap too narrow, by a few tenths of an eV or, in the widest, by over 2 eV, so levels may lie further from one edge or both than is given, and one just inside the true gap may be missed."]}, "run_times": {"this_property": ["Our DFT code, r²SCAN single point (36 atoms, 20 k-points): 26 s on 4 vCPUs (Intel Xeon Platinum 8259CL).", "Our DFT code, HSE06 single point with band energies (36 atoms, 24 k-points, bands at 1 k-point): 2.7 min on 32 vCPUs (Intel Xeon).", "Our DFT code, r²SCAN single point with band energies (36 atoms, 48 k-points, bands at 4 k-points): 22 s on 4 vCPUs (AMD EPYC 9R45).", "Our DFT code, r²SCAN DFPT Γ-point phonons, permittivity and Born charges with their ground state (36 atoms, 28 k-points, further k-points of its own for the field's response): 89 s on 16 vCPUs (AMD EPYC).", "pydefect, finite-size charge corrections, 20 runs: 2 to 7 s each on 4 vCPUs, summing to 55 s.", "Its runs, timed or not, include those on the perfect crystal, and the semilocal search for the defect's structures."]}}